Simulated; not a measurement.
{"formula": "Ba3NiRuIrO9", "space_group": "P-3m1", "property": "magnetic ground state among collinear orders", "method": {"name": "r²SCAN+U (U = 2.4 eV on Ni)", "program": "The DFT code, and the DFT code for spin–orbit coupling, in r²SCAN's locally collinear form", "known_error": "On oxides and halides with a U in our tests, it told rightly whether a magnet has a net moment or is an antiferromagnet in 158 of 184, missed measured ordered moments by 0.3 μB on average, and gave an order to 10 of 11 that really have none. Its competing phases and elements may have used one too. Put on one zero, their energies agreed within 0.13 meV per atom in nine of ten, but about one magnetic run in fifty ended in another state."}, "notes": ["The moments are spins alone, and a site's is that within a sphere whose radius is about 0.4 of its atom's shortest bond. That holds only a third to three quarters of a 4d or 5d ion's spin.", "A label such as Ni1 counts that element's sites, in the structure's order.", "The values with spin–orbit coupling rest on a further run, with no atom moved and the spins started along c. All the others leave it out.", "The polarisation is averaged over about 0.1 eV.", "The ground state's two gaps alone don't show whether spin–orbit coupling has inverted the bands.", "The magnetic orders were compared without spin–orbit coupling, which is strong on Ru and Ir, and can change which is lowest."], "caution": "Some of these results are doubtful; see the notes after them.", "values": {"magnetic_order": "ferrimagnetic", "kind_of_order_is_decided_in_this_method": false, "net_moment_μB_per_formula_unit": 1.0, "magnetisation_T": 0.057, "site_moments_μB": {"Ni1": -1.74, "Ni2": 1.75, "Ru": 1.42, "Ir": -0.71, "O1": 0.24, "O2": -0.22}, "spin_polarisation_at_fermi_level_percent": 100, "whole_band_gap_of_the_insulating_spin_eV": 0.88, "with_spin_orbit": {"sizes_of_spin_moments_μB": {"Ni": 1.74, "Ru": 1.42, "Ir": 0.65, "O": {"from": 0.01, "to": 0.24}}, "net_spin_moment_μB_per_formula_unit": 1.21}, "without_it_on_the_same_k_points": {"sizes_of_spin_moments_μB": {"Ni": 1.75, "Ru": 1.42, "Ir": 0.72, "O": {"from": 0.0, "to": 0.24}}, "net_spin_moment_μB_per_formula_unit": 1.0}, "list_of_orders": [{"order": "the ground state's order (spins opposed in all of the Ir–Ru pairs at 2.66 Å, none of the Ni2–Ru pairs at 3.98 Å, none of the Ir–Ni1 pairs at 4.00 Å and all of the Ir–Ni2 pairs at 5.87 Å)", "energy_meV_per_magnetic_atom": -3.3}, {"order": "parallel spins (0.9 μB on Ir)", "energy_meV_per_magnetic_atom": 0}, {"order": "spins opposed in half of the Ir–Ru pairs at 2.66 Å, half of the Ni2–Ru pairs at 3.98 Å, none of the Ir–Ni1 pairs at 4.00 Å and all of the Ir–Ni2 pairs at 5.87 Å", "energy_meV_per_magnetic_atom": 1.2}, {"order": "Ir opposed to Ni and Ru (spins opposed in all of the Ir–Ru pairs at 2.66 Å, none of the Ni2–Ru pairs at 3.98 Å, all of the Ir–Ni1 pairs at 4.00 Å and all of the Ir–Ni2 pairs at 5.87 Å)", "energy_meV_per_magnetic_atom": 5.9}, {"order": "Ni and Ir opposed to Ru (spins opposed in all of the Ir–Ru pairs at 2.66 Å, all of the Ni2–Ru pairs at 3.98 Å, none of the Ir–Ni1 pairs at 4.00 Å and none of the Ir–Ni2 pairs at 5.87 Å)", "energy_meV_per_magnetic_atom": 20}, {"order": "spins opposed in all of the Ir–Ru pairs at 2.66 Å, all of the Ni2–Ru pairs at 3.98 Å, all of the Ir–Ni1 pairs at 4.00 Å and none of the Ir–Ni2 pairs at 5.87 Å", "energy_meV_per_magnetic_atom": 29}, {"order": "Ni opposed to Ru and Ir (spins opposed in none of the Ir–Ru pairs at 2.66 Å, all of the Ni2–Ru pairs at 3.98 Å, all of the Ir–Ni1 pairs at 4.00 Å and all of the Ir–Ni2 pairs at 5.87 Å)", "energy_meV_per_magnetic_atom": 37}]}, "structure": {"cell": {"a": 5.757, "c": 14.21}, "sites": [["Ba", "2c", 0, 0, 0.2485], ["Ba", "2d", "1/3", "2/3", 0.0858], ["Ba", "2d", "1/3", "2/3", 0.4119], ["Ni", "1a", 0, 0, 0], ["Ni", "1b", 0, 0, 0.5], ["Ru", "2d", "1/3", "2/3", 0.6533], ["Ir", "2d", "1/3", "2/3", 0.8433], ["O", "6i", 0.1712, 0.8288, 0.5824], ["O", "6i", 0.1706, 0.8294, 0.9176], ["O", "6i", 0.4848, 0.5152, 0.7492]], "relaxed_in": "r²SCAN+U (U = 2.4 eV on Ni)", "starting_structure": "a calculated one from the Materials Project"}, "ground_state": {"method": "r²SCAN+U", "program": "The DFT code, and the DFT code for spin–orbit coupling, in r²SCAN's locally collinear form", "energy_above_hull_meV_per_atom": 9}, "notes_on_the_results": {"notes": ["By their coarse meshes of k-points, the list's energies can be several meV off.", "The magnetic order is undecided, since the lowest states are too close to rank with confidence. One of them has opposed spins and no net moment, and the values are for another. Spins are opposed in all of the Ir–Ru pairs at 2.70 Å. The pairs that O bridges at over 140° are Ni–O–Ru at 3.97 Å (178°), all parallel; and Ir–O–Ni at 4.00 Å (179°), all parallel.", "This is the lowest state found from 29 collinear starts. The list's distances and energies, per Ni or Ru or Ir atom, are from rougher runs with fewer k-points, on the structure relaxed from parallel spins. With the two compared states relaxed and with the full k-points, this state lies 12.8 meV per Ni or Ru or Ir atom below parallel spins. The list leaves out further states, from +1.4 up.", "The Ir ions lie on a symmetry axis and, by a rough count from the net moment, may have their d level partly filled, and no run started from a Jahn–Teller distortion that alternates from ion to ion. So r²SCAN+U could have missed a gap that needs such a distortion, or an order of the orbitals or charges.", "The electrons with a U may settle in several states, and this is the lowest that a search found in this cell.", "It is a half-metal, with its gap in the minority spin.", "The crystal comes out as a metal with its U, which suits insulators: a U favours moments, and an order of charges or orbitals that would open a gap can be missed.", "That build's U acts on slightly different orbitals, and its runs started from the ground state's moments, but not from its filling of the orbitals. The run with the coupling has a gap of 0.10 eV, and the ground state has none without it, where one under 0.05 eV counts as none. Of the run without the coupling, the DFT code warned, as it usually does for a metal with a U, that a state with another order of spins, orbitals or charges may be lower and have a gap.", "With spin–orbit coupling, Ir's spin density can point many ways within each atom, and r²SCAN has no unique form for that. The run with it takes the locally collinear form, which follows the spin's direction at each point. The gap and Ir's spin can depend strongly on that choice, and on the code. The projected form, which is the DFT code's default and takes only the spin along one axis, tends to give narrower gaps, and the multicollinear form wider ones. None is known to be the most accurate.", "The integral of the spin density's size, whatever its direction, is 6.40 μB per formula unit with the coupling and 6.58 without it."]}}